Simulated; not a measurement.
{"stack": "Al₀.₂₅Ga₀.₇₅As on GaAs(001)", "model": "The clean cell has 192 atoms and is 11.3 × 11.3 Å in the plane. It repeats 18 Å of GaAs and 16 Å of Al₀.₂₅Ga₀.₇₅As, with no vacuum. The cell is a coherent (001) superlattice of 18 Å of GaAs and 16 Å of Al₀.₂₅Ga₀.₇₅As, with GaAs's r²SCAN lattice constant in the plane (a = 5.668 Å). An alloy is ordered, so that each site's four neighbours have their sublattice's mean composition, and its band edges differ somewhat from a random one's. The alloy's cation planes are in turn pure Ga and half Al, so its nearest Al lies 3.5 Å from interface 1 and 0.7 Å from interface 2. It was built from the ideal lattices, and r²SCAN relaxed its atoms and its period.", "method": "Plane-wave PAW DFT, with waves that fade out about a cutoff of 510 eV and end at 561, the one k-point (¼, ¼, ¼) and 0.01 eV of Gaussian smearing. The meta-GGA r²SCAN and the screened hybrid HSE06 each relaxed all the atoms, at a fixed lattice. A layer's band edges are calculated apart, in the same functional on a k-mesh, and lined up by the potential at its inner atoms. They are the bulk material's, and lack a thin layer's confinement, though a monolayer's are those of the lone sheet. A crystal's have r²SCAN's shift from spin–orbit coupling, which nothing else has, and a glass's lie in the tails of its bands. The edges of GaAs are its own crystal's, with the stack's lattice, over the whole zone and with r²SCAN's shift from spin–orbit coupling. The edges of Al₀.₂₅Ga₀.₇₅As are its own crystal's, with the stack's lattice, over the whole zone and with r²SCAN's shift from spin–orbit coupling.", "known_errors": "Against 7 measured valence offsets of heterojunctions, HSE06 was 0.12 eV off on average (23% of their size). That missed our marks, but beat predicting no change between like cases. G₀W₀'s edges aren't shown to be better than the hybrids'. It has no vertex terms or vibrations, its gap of Si is 1.41 eV, or 26% over the 1.12 measured at room temperature, and a start from r²SCAN made seven crystals' gaps 6 to 15% narrower.", "band_offsets": [{"at": "interface 1, the (001) interface of GaAs under Al₀.₂₅Ga₀.₇₅As", "from": "GaAs", "into": "Al₀.₂₅Ga₀.₇₅As", "barrier for holes, eV": {"HSE06": 0.14, "HISS": 0.15, "TASK": 0.16, "r²SCAN": 0.14}, "barrier for electrons, eV": {"HSE06": 0.19, "HISS": 0.18, "TASK": 0.2, "r²SCAN": 0.21}}, {"at": "interface 2, the (001) interface of Al₀.₂₅Ga₀.₇₅As under GaAs", "from": "GaAs", "into": "Al₀.₂₅Ga₀.₇₅As", "barrier for holes, eV": {"HSE06": 0.14, "HISS": 0.15, "TASK": 0.16, "r²SCAN": 0.14}, "barrier for electrons, eV": {"HSE06": 0.19, "HISS": 0.18, "TASK": 0.2, "r²SCAN": 0.21}}], "layers": [{"material": "GaAs", "heights_angstrom": [0.0, 18.4], "bulk_gap_eV": {"HSE06": 1.25, "HISS": 1.62, "TASK": 1.56, "r²SCAN": 0.85}, "the edges' shifts by G₀W₀ from HSE06, in the bulk crystal, eV": {"valence": -0.58, "conduction": -0.34}, "HSE06's slope of an electron's energy along z, eV/nm, by a fit that is drawn towards zero where the sites scatter": 0.0}, {"material": "Al₀.₂₅Ga₀.₇₅As", "heights_angstrom": [18.4, 34.0], "bulk_gap_eV": {"HSE06": 1.57, "HISS": 1.95, "TASK": 1.92, "r²SCAN": 1.2}, "the edges' shifts by G₀W₀ from HSE06, in the bulk crystal, eV": {"valence": -0.59, "conduction": -0.32}, "HSE06's slope of an electron's energy along z, eV/nm, by a fit that is drawn towards zero where the sites scatter": 0.0}], "this_cell's_own_gap_at_its_k_point_eV": {"HSE06": 2.06, "HISS": 2.37, "TASK": 2.26, "r²SCAN": 1.65}, "structure_in_HSE06": {"lattice_angstrom": [[11.336, 0.0, 0.0], [0.0, 11.336, 0.0], [0.0, 0.0, 34.022]], "symbols": ["As", "As", "As", "As", "As", "As", "As", "As", "Ga", "Ga", "Ga", "Ga", "Ga", "Ga", "Ga", "Ga", "As", "As", "As", "As", "As", "As", "As", "As", "Ga", "Ga", "Ga", "Ga", "Ga", "Ga", "Ga", "Ga", "As", "As", "As", "As", "As", "As", "As", "As", "Ga", "Ga", "Ga", "Ga", "Ga", "Ga", "Ga", "Ga", "As", "As", "As", "As", "As", "As", "As", "As", "Ga", "Ga", "Ga", "Ga", "Ga", "Ga", "Ga", "Ga", "As", "As", "As", "As", "As", "As", "As", "As", "Ga", "Ga", "Ga", "Ga", "Ga", "Ga", "Ga", "Ga", "As", "As", "As", "As", "As", "As", "As", "As", "Ga", "Ga", "Ga", "Ga", "Ga", "Ga", "Ga", "Ga", "As", "As", "As", "As", "As", "As", "As", "As", "Ga", "Ga", "Ga", "Ga", "Ga", "Ga", "Ga", "Ga", "As", "As", "As", "As", "As", "As", "As", "As", "Al", "Al", "Al", "Al", "Ga", "Ga", "Ga", "Ga", "As", "As", "As", "As", "As", "As", "As", "As", "Ga", "Ga", "Ga", "Ga", "Ga", "Ga", "Ga", "Ga", "As", "As", "As", "As", "As", "As", "As", "As", "Al", "Al", "Al", "Al", "Ga", "Ga", "Ga", "Ga", "As", "As", "As", "As", "As", "As", "As", "As", "Ga", "Ga", "Ga", "Ga", "Ga", "Ga", "Ga", "Ga", "As", "As", "As", "As", "As", "As", "As", "As", "Al", "Al", "Al", "Al", "Ga", "Ga", "Ga", "Ga"], "positions_angstrom": [[1.41, 1.41, 0.69], [1.41, 7.08, 0.69], [7.08, 1.41, 0.69], [7.08, 7.08, 0.69], [4.25, 4.26, 0.69], [4.25, 9.92, 0.69], [9.92, 4.26, 0.69], [9.92, 9.92, 0.69], [0.0, 2.83, 2.11], [0.0, 8.5, 2.11], [5.67, 2.83, 2.11], [5.67, 8.5, 2.11], [2.83, 0.0, 2.11], [2.83, 5.67, 2.11], [8.5, 0.0, 2.11], [8.5, 5.67, 2.11], [1.42, 4.25, 3.53], [1.42, 9.92, 3.53], [7.08, 4.25, 3.53], [7.08, 9.92, 3.53], [4.25, 1.42, 3.53], [4.25, 7.09, 3.53], [9.92, 1.42, 3.53], [9.92, 7.09, 3.53], [0.0, 0.0, 4.95], [0.0, 5.67, 4.95], [5.67, 0.0, 4.95], [5.67, 5.67, 4.95], [2.83, 2.83, 4.95], [2.83, 8.5, 4.95], [8.5, 2.83, 4.95], [8.5, 8.5, 4.95], [1.42, 1.42, 6.37], [1.42, 7.09, 6.37], [7.08, 1.42, 6.37], [7.08, 7.09, 6.37], [4.25, 4.25, 6.37], [4.25, 9.92, 6.37], [9.92, 4.25, 6.37], [9.92, 9.92, 6.37], [0.0, 2.83, 7.78], [0.0, 8.5, 7.78], [5.67, 2.83, 7.78], [5.67, 8.5, 7.78], [2.83, 0.0, 7.78], [2.83, 5.67, 7.78], [8.5, 0.0, 7.78], [8.5, 5.67, 7.78], [1.42, 4.25, 9.2], [1.42, 9.92, 9.2], [7.08, 4.25, 9.2], [7.08, 9.92, 9.2], [4.25, 1.42, 9.2], [4.25, 7.09, 9.2], [9.92, 1.42, 9.2], [9.92, 7.09, 9.2], [0.0, 0.0, 10.62], [0.0, 5.67, 10.62], [5.67, 0.0, 10.62], [5.67, 5.67, 10.62], [2.83, 2.83, 10.62], [2.83, 8.5, 10.62], [8.5, 2.83, 10.62], [8.5, 8.5, 10.62], [1.42, 1.42, 12.04], [1.42, 7.09, 12.04], [7.08, 1.42, 12.04], [7.08, 7.09, 12.04], [4.25, 4.25, 12.04], [4.25, 9.92, 12.04], [9.92, 4.25, 12.04], [9.92, 9.92, 12.04], [0.0, 2.83, 13.45], [0.0, 8.5, 13.45], [5.67, 2.83, 13.45], [5.67, 8.5, 13.45], [2.83, 0.0, 13.45], [2.83, 5.67, 13.45], [8.5, 0.0, 13.45], [8.5, 5.67, 13.45], [1.42, 4.25, 14.87], [1.42, 9.92, 14.87], [7.08, 4.25, 14.87], [7.08, 9.92, 14.87], [4.25, 1.42, 14.87], [4.25, 7.09, 14.87], [9.92, 1.42, 14.87], [9.92, 7.09, 14.87], [0.0, 0.0, 16.29], [0.0, 5.67, 16.29], [5.67, 0.0, 16.29], [5.67, 5.67, 16.29], [2.83, 2.83, 16.29], [2.83, 8.5, 16.29], [8.5, 2.83, 16.29], [8.5, 8.5, 16.29], [1.42, 1.42, 17.71], [1.42, 7.08, 17.7], [7.08, 1.42, 17.71], [7.08, 7.08, 17.7], [4.25, 4.25, 17.7], [4.25, 9.92, 17.7], [9.92, 4.25, 17.71], [9.92, 9.92, 17.7], [0.0, 2.83, 19.12], [0.0, 8.5, 19.12], [5.67, 2.83, 19.12], [5.67, 8.5, 19.12], [2.83, 0.0, 19.12], [2.83, 5.67, 19.12], [8.5, 0.0, 19.12], [8.5, 5.67, 19.12], [1.42, 4.25, 20.54], [1.42, 9.92, 20.54], [7.09, 4.25, 20.54], [7.09, 9.92, 20.54], [4.25, 1.42, 20.54], [4.25, 7.09, 20.54], [9.92, 1.42, 20.54], [9.92, 7.09, 20.54], [0.0, 0.0, 21.95], [0.0, 5.67, 21.95], [5.67, 0.0, 21.95], [5.67, 5.67, 21.95], [2.83, 2.83, 21.96], [2.83, 8.5, 21.96], [8.5, 2.83, 21.96], [8.5, 8.5, 21.96], [1.41, 1.41, 23.37], [1.41, 7.08, 23.37], [7.08, 1.41, 23.37], [7.08, 7.08, 23.37], [4.26, 4.26, 23.37], [4.26, 9.92, 23.37], [9.92, 4.26, 23.37], [9.92, 9.92, 23.37], [0.0, 2.83, 24.79], [0.0, 8.5, 24.79], [5.67, 2.83, 24.79], [5.67, 8.5, 24.79], [2.83, 0.0, 24.79], [2.83, 5.67, 24.79], [8.5, 0.0, 24.79], [8.5, 5.67, 24.79], [1.42, 4.25, 26.21], [1.42, 9.92, 26.21], [7.08, 4.25, 26.21], [7.08, 9.92, 26.21], [4.25, 1.42, 26.21], [4.25, 7.09, 26.21], [9.92, 1.42, 26.21], [9.92, 7.09, 26.21], [0.0, 0.0, 27.62], [0.0, 5.67, 27.62], [5.67, 0.0, 27.62], [5.67, 5.67, 27.62], [2.83, 2.83, 27.63], [2.83, 8.5, 27.63], [8.5, 2.83, 27.63], [8.5, 8.5, 27.63], [1.41, 1.41, 29.05], [1.41, 7.08, 29.05], [7.08, 1.41, 29.05], [7.08, 7.08, 29.05], [4.26, 4.26, 29.05], [4.26, 9.92, 29.05], [9.92, 4.26, 29.05], [9.92, 9.92, 29.05], [0.0, 2.83, 30.46], [0.0, 8.5, 30.46], [5.67, 2.83, 30.46], [5.67, 8.5, 30.46], [2.83, 0.0, 30.46], [2.83, 5.67, 30.46], [8.5, 0.0, 30.46], [8.5, 5.67, 30.46], [1.42, 4.25, 31.89], [1.42, 9.92, 31.89], [7.08, 4.25, 31.89], [7.08, 9.92, 31.89], [4.25, 1.42, 31.89], [4.25, 7.09, 31.89], [9.92, 1.42, 31.89], [9.92, 7.09, 31.89], [0.0, 0.0, 33.3], [0.0, 5.67, 33.3], [5.67, 0.0, 33.3], [5.67, 5.67, 33.3], [2.83, 2.83, 33.3], [2.83, 8.5, 33.3], [8.5, 2.83, 33.3], [8.5, 8.5, 33.3]]}, "run_times": ["r²SCAN relaxation (192 atoms): 116 s on 16 vCPUs (AMD EPYC).", "r²SCAN single point with a search for lower states in the DFT code (192 atoms): 127 s on 32 vCPUs (AMD EPYC).", "HSE06 relaxation (192 atoms): 215 s on 32 vCPUs (AMD EPYC).", "HSE06 single point with a search for lower states in the DFT code (192 atoms): 57 s on one H100.", "HISS single point with a search for lower states in the DFT code (192 atoms): 76 s on one H100.", "TASK single point with a search for lower states in the DFT code (192 atoms): 129 s on 32 vCPUs (AMD EPYC)."]}